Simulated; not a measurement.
{"formula": "HfTiTe4", "space_group": "P2/m", "property": "relaxed structure and formation energy", "method": {"name": "r²SCAN+rVV10", "program": "dft", "known_error": "On layered crystals in our tests, it missed measured formation enthalpies by 0.08 eV per atom and volumes by 1.9% on average. Its competing phases and elements may have used any of our builds. Put on one zero, their energies agreed within 0.13 meV per atom in nine of ten, but about one magnetic run in fifty ended in another state."}, "notes": ["A learned potential took the relaxation's first steps, and DFT finished it. No distortion of lower symmetry was looked for, except any that an order of spins or orbitals brings, so the crystal may be unstable against one.", "The values with spin–orbit coupling rest on a further run, with no atom moved. All the others leave it out.", "The hull is built from a list of measured and predicted phases of these elements, in the same method. Most of those were relaxed by a learned potential and then loosely by DFT, which in a few left the potential's cell as it was.", "In our tests the cohesive energies of 22 transition metals missed by 0.4 eV per atom on average, and a compound carries its elements' errors in proportion.", "The states at the Fermi level are averaged over about 0.1 eV.", "A label such as Te1 counts that element's sites, in the structure's order.", "The formation energy is relative to hcp Hf, ω-Ti (lower in r²SCAN+rVV10 than its usual form) and trigonal Te.", "Our list of phases has no other structure of this formula, so none was compared."], "values": {"formation_energy_eV_per_atom": -0.894, "energy_above_hull_meV_per_atom": 11, "cohesive_energy_eV_per_atom": 4.5, "band_gap_eV": 0.0, "states_at_fermi_level_per_eV_per_atom": 0.32, "unenhanced_sommerfeld_coefficient_mJ_per_K2_per_mol_of_atoms": 0.75, "density_g_per_cm3": 7.02, "volume_Å3_per_atom": 29.05, "magnetic_order": "none", "formation_energy_with_spin_orbit_eV_per_atom": -0.891, "band_gap_with_spin_orbit_eV": 0.0, "states_at_fermi_level_with_spin_orbit_per_eV_per_atom": 0.36, "dimensions_of_bonding": 2, "is_polar": false, "nearest_neighbours_Å": {"Ti–Te": 2.79, "Hf–Te": 2.85}, "neighbours": {"Hf": "6 Te (2 at 2.85 and 4 at 2.86 Å) [HfTe₆ octahedron, angles 85 to 95°]", "Ti": "6 Te (4 at 2.79 and 2 at 2.80 Å) [TiTe₆ octahedron, angles 85 to 95°]", "Te1": "2 Ti at 2.79 Å and 1 Hf at 2.85 Å", "Te2": "1 Ti at 2.80 Å and 2 Hf at 2.86 Å"}, "shortest_distances_of_other_pairs_Å": {"Hf–Hf": 3.88, "Ti–Ti": 3.88, "Hf–Ti": 3.88}, "lowest_mixture_of_other_formulas": [{"formula": "HfTe2", "space_group": "P-3m1", "share_of_atoms": 0.5, "formation_energy_eV_per_atom": -0.981, "structure_is_from": "the Materials Project"}, {"formula": "TiTe2", "space_group": "P-3m1", "share_of_atoms": 0.5, "formation_energy_eV_per_atom": -0.83, "structure_is_from": "the Materials Project"}], "energy_above_that_mixture_meV_per_atom": 11}, "structure": {"cell": {"a": 6.725, "b": 3.882, "c": 6.678, "beta": 90.04}, "sites": [["Hf", "1a", 0, 0, 0], ["Ti", "1e", 0.5, 0.5, 0], ["Te", "2m", 0.3415, 0, 0.254], ["Te", "2n", 0.1742, 0.5, 0.7384]], "relaxed_in": "r²SCAN+rVV10", "before_relaxation": {"source": "a calculated one from the Alexandria database", "space_group": "P2/m", "cell": {"a": 6.723, "b": 3.866, "c": 6.894, "beta": 90.2}, "sites": [["Hf", "1a", 0, 0, 0], ["Ti", "1e", 0.5, 0.5, 0], ["Te", "2m", 0.342, 0, 0.2503], ["Te", "2n", 0.1744, 0.5, 0.7423]]}}, "notes_on_the_results": {"notes": ["Through its 6 Te, Hf shares edges with 2 Hf and 4 Ti. Through its 6 Te, Ti shares edges with 4 Hf and 2 Ti.", "The strongest bonds, judged by their lengths, form layers, and the shortest contact between those is Te–Te at 3.91 Å.", "The relaxed crystal is itself among the listed phases, one built by analogy.", "No lower state came from starting with parallel or opposed spins. The first, coarse run had moments, which died in the relaxation."]}, "run_times": {"relaxation_and_ground_state": ["The learned potential PET-MAD, first guess at the structure, which DFT may not use (6 atoms): 15 s on 4 vCPUs (AMD EPYC).", "r²SCAN+rVV10 single point, 6 runs (6 atoms): from 12 s (180 k-points, light settings) to 22 s (180 k-points, spin-polarised, light settings) on 4 vCPUs (AMD EPYC), summing to 96 s.", "r²SCAN+rVV10 single point, 4 runs (12 atoms, 96 k-points, spin-polarised, light settings): 9 to 18 s each on 16 vCPUs (AMD EPYC), summing to 54 s.", "r²SCAN+rVV10 relaxation, 3 runs (6 atoms): from 20 s (504 k-points, 6 steps) to 32 s (216 k-points, spin-polarised, 8 steps) on 16 vCPUs (AMD EPYC), summing to 81 s.", "r²SCAN+rVV10 single point with band energies (6 atoms, 240 k-points, bands at 361 k-points): 12 s on 16 vCPUs (AMD EPYC).", "r²SCAN+rVV10 single point with density of states (6 atoms, 108 k-points, 864-point k-mesh for the density of states): 9 s on 16 vCPUs (AMD EPYC).", "r²SCAN+rVV10+SOC single point with density of states (6 atoms, 108 k-points, 864-point k-mesh for the density of states): 29 s on 16 vCPUs (AMD EPYC).", "Together these used 57 vCPU-minutes."]}}